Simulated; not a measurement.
{"formula": "Ba6AgIn5", "space_group": "Cmmm", "property": "orbital make-up of the electronic states", "method": {"name": "r²SCAN, with Löwdin's projections of the states", "program": "our DFT code", "known_error": "In our tests on 61 crystals, our DFT code and VASP agreed within 0.05 eV on a centre and 1 point on a share nine times in ten, but another choice of orbitals often changes a share by 10 to 60% of itself, and typically moves a centre by 0.1 eV, or by 0.3 for an early metal's d and 0.7 for a metal's p."}, "notes": ["Our DFT code projects the states on free atoms' orbitals, made orthogonal by Löwdin's method, and our own script averages over energy, so counts and shares are approximate.", "A shell's centre is the mean energy of the middle 80% of its filled states, over all its element's atoms, and its marks are the means around their 10% and 90% points. Its count includes its share of the bonds, so a formally empty shell has one too.", "Energies are from the Fermi level, and states are counted down to −12 eV, or −17 for Ba 5p, In 5s and In 5p. A shell may have gaps between its marks, so its centre is a mean and needn't be a level. Weight in a distant band can pull a mark far out, and the centre too.", "Densities of states are of both spins, and are converged to about 5%, except beside narrow peaks and in dips. Those at the Fermi level are averaged over about 0.1 eV, so beside a steep edge they take in its tail.", "The rest of the states lies in shells that aren't named, such as most elements' outer s, or in no orbital, as between the atoms. Most metals' empty p shells aren't projected on, so their neighbours' counts and shares take in part of that weight.", "The empty d shell of Ba is projected on for the shares, and not for the counts.", "The d shell of Ba is wide enough to take in part of the neighbours' states, so its weight at the Fermi level can be too high.", "These states are calculated without spin–orbit coupling, which would split Ba 5p and In 5p."], "values": {"filled_shells": {"Ba 5p": {"electrons_per_atom": 6.0, "centre_eV": -14.11, "lower_mark_eV": -14.5, "upper_mark_eV": -13.9}, "Ag 4d": {"electrons_per_atom": 9.9, "centre_eV": -4.61, "lower_mark_eV": -4.7, "upper_mark_eV": -4.5}, "In 5s": {"electrons_per_atom": 1.7, "centre_eV": -5.01, "lower_mark_eV": -5.7, "upper_mark_eV": -3.6}, "In 5p": {"electrons_per_atom": 2.7, "centre_eV": -1.01, "lower_mark_eV": -4.8, "upper_mark_eV": -0.2}}, "states_at_the_fermi_level_per_eV_per_atom": 0.68, "mean_states_per_eV_per_atom_in_ranges_from_the_fermi_level": {"−1.5 to 0 eV": 0.8, "−0.3 to 0 eV": 0.64, "0 to 0.3 eV": 0.67, "0 to 1.5 eV": 0.69}, "shares_at_the_fermi_level_percent": {"In 5p": 51, "Ba 5d": 37, "In 5s": 3, "the rest": 8}, "states_at_the_fermi_level_per_eV_per_atom_of_its_element": {"Ba 5d": 0.51, "Ag 4d": 0.024, "In 5s": 0.046, "In 5p": 0.83}}, "structure": {"cell": {"a": 5.926, "b": 17.963, "c": 8.57}, "sites": [["Ba", "4k", 0, 0, 0.2439], ["Ba", "8n", 0, 0.3388, 0.25], ["Ag", "2b", 0.5, 0, 0], ["In", "2c", 0.5, 0, 0.5], ["In", "4i", 0, 0.1798, 0], ["In", "4j", 0, 0.1692, 0.5]], "relaxed_in": "r²SCAN", "starting_structure": "a calculated one from the Alexandria database"}, "ground_state": {"method": "r²SCAN", "program": "our DFT code", "energy_above_hull_meV_per_atom": 54, "magnetic_order": "none"}, "notes_on_the_results": {"notes": ["Within 1.5 eV of the Fermi level the density of states, per eV and atom and averaged over about 0.1 eV, is highest (1.18) at −0.95 eV. Within 1.5 eV of the Fermi level it is lowest (0.45) at the lower end of that range."]}, "run_times": {"this_property": ["Our DFT code, r²SCAN single point with density of states, 2 runs (12 atoms, 196 k-points, 1,152-point k-mesh for the density of states): 52 to 76 s each on 16 vCPUs (AMD EPYC).", "Of these, the runs added for the analysis of the shells (methods run: r²SCAN) used 14 vCPU-minutes.", "Of these, the runs added for the analysis of the Fermi level (methods run: r²SCAN) used 20 vCPU-minutes.", "A calculation may also rest on runs that weren't added for it."]}}